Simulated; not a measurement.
{"formula": "HfZr2Co", "space_group": "Pnma", "property": "Bader charges", "method": {"name": "r²SCAN, with Bader's analysis of the density", "program": "our DFT code", "known_error": "In our tests on over 100 crystals, our DFT code's and VASP's mean charges of an element differed by 0.01 e in the median, and by about 0.3 e at most, in perchlorates, where our DFT code's match a calculation with all the electrons."}, "notes": ["A Bader charge is not an oxidation state: in a salt it's usually smaller, and in an alloy it also counts how the atoms share the space.", "Our own script averages the atoms' charges, and gives any maximum of the density on a bond between two like atoms of a non-metal or metalloid to those atoms.", "Electrons between the atoms, as in an electride, count as an atom's unless the density has a maximum there.", "The values leave out spin–orbit coupling.", "The remaining notes are on the crystal's structure and ground state.", "r²SCAN puts the magnetic metals Cr, Fe and Co too low in energy beside many of their compounds, so one that has been made can seem unstable, most of all where that element is among its competing phases."], "values": {"mean_charges_e": {"Hf": 0.6, "Zr": 0.75, "Co": -2.11}, "mean_basin_volumes_Å3": {"Hf": 20.7, "Zr": 18.8, "Co": 21.1}}, "structure": {"cell": {"a": 6.123, "b": 9.117, "c": 5.691}, "sites": [["Hf", "4c", 0.0372, 0.25, 0.1582], ["Zr", "8d", 0.1823, 0.0626, 0.6693], ["Co", "4c", 0.386, 0.25, 0.9223]], "relaxed_in": "r²SCAN", "starting_structure": "a calculated one from the Alexandria database"}, "ground_state": {"method": "r²SCAN", "program": "our DFT code", "energy_above_hull_meV_per_atom": 91, "magnetic_order": "none"}, "notes_on_the_results": {"notes": ["The remaining notes are on the crystal's structure and ground state.", "Another structure of this formula, one from Alexandria in space group Cmcm, lies 22 meV per atom below the crystal."]}, "run_times": {"this_property": ["Our DFT code, r²SCAN single point with Bader charges (16 atoms, 294 k-points): 38 s on 16 vCPUs (Intel Xeon)."]}}